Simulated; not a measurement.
{"formula": "NbCoGa", "space_group": "R3m", "property": "magnetic ground state among collinear orders", "method": {"name": "r²SCAN", "program": "dft", "known_error": "On metals of V to Ni other than oxides and halides in our tests, it told rightly whether a magnet has a net moment or is an antiferromagnet in 82 of 96, made strong magnets' net moments 14% too large on average, and gave moments to 13 of 22 that have no magnetic order. Its competing phases and elements may have used any of our builds. Put on one zero, their energies agreed within 0.13 meV per atom in nine of ten, but about one magnetic run in fifty ended in another state."}, "notes": ["r²SCAN puts the magnetic metals Cr, Fe and Co too low in energy beside many of their compounds, so one that has been made can seem unstable, most of all where that element is among its competing phases."], "caution": "Some of these results are doubtful; see the notes after them.", "structure": {"cell": {"a": 4.1, "c": 18.154}, "sites": [["Nb", "3a", 0, 0, 0], ["Nb", "3a", 0, 0, 0.1643], ["Co", "3a", 0, 0, 0.2966], ["Co", "3a", 0, 0, 0.443], ["Ga", "3a", 0, 0, 0.5817], ["Ga", "3a", 0, 0, 0.7487]], "relaxed_in": "r²SCAN", "starting_structure": "a calculated one from the Alexandria database"}, "values": {"magnetic_order": "none", "kind_of_order_is_decided_in_this_method": true, "net_moment_μB_per_formula_unit": 0.0}, "ground_state": {"method": "r²SCAN", "program": "dft", "energy_above_hull_meV_per_atom": 111}, "notes_on_the_results": {"notes": ["Another structure of this formula, one from Alexandria in space group P-62m, lies 55 meV per atom below the crystal.", "No lower state came from starting with parallel or opposed spins."]}}